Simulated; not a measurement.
{"formula": "BiF3", "space_group": "Pnma", "property": "spin–orbit splittings at the band edges", "method": {"name": "r²SCAN with spin–orbit coupling", "program": "our DFT code", "known_error": "In our tests on 11 semiconductors with no atom heavier than tellurium, r²SCAN's split-off energies were typically 5% under the measured ones (in Carrier and Wei, arXiv:cond-mat/0403409), while its gaps are usually too narrow, and its spin splittings have had only one test against measurement (Sakano et al., arXiv:1205.3005)."}, "notes": ["The bands, and so the gap, were made self-consistent with spin–orbit coupling, with no atom moved.", "The crystal has an inversion, which with time reversal keeps every level twofold, so no band's spins are split.", "Coordinates of k are in the reciprocal axes of the conventional cell.", "The remaining notes are on the crystal's structure and ground state.", "Without spin–orbit coupling, the gap in r²SCAN of a compound of Pb, Bi or Po can be far wider than the real one, as it is in PbTe and Bi₂Te₃.", "With spin–orbit coupling a gap in r²SCAN is usually too narrow, so it needn't be nearer the real one than the gap without."], "values": {"r²SCAN_gap_without_the_coupling_eV": 5.32, "r²SCAN_gap_with_the_coupling_eV": 4.22, "valence_top_at": "near k = (0.15, 0.15, 0)", "conduction_bottom_at": "near k = (0, 0.26, 0.22)", "valence_spin_splitting_meV": 0, "valence_spin_splitting_coefficient_α_eV_Å": 0, "conduction_spin_splitting_meV": 0, "conduction_spin_splitting_coefficient_α_eV_Å": 0}, "structure": {"cell": {"a": 6.552, "b": 7.051, "c": 4.814}, "sites": [["Bi", "4c", 0.1368, 0.25, 0.0355], ["F", "4c", 0.4635, 0.25, 0.876], ["F", "8d", 0.1641, 0.5594, 0.8593]], "relaxed_in": "r²SCAN", "starting_structure": "a calculated one from the Materials Project"}, "ground_state": {"method": "r²SCAN", "program": "our DFT code", "energy_above_hull_meV_per_atom": 0, "magnetic_order": "none"}, "notes_on_the_results": {"notes": ["Without the coupling, neither edge is a threefold level that lies clear of the other bands, so no split-off energy is given.", "The remaining notes are on the crystal's structure and ground state.", "Only estimates put some other structures of this formula higher, so one may still be lower. They rest partly on stored DFT results in ABINIT's r²SCAN and our DFT code's r²SCAN+D4, shifted by a fit to the scale of our DFT code's r²SCAN, and partly on structures that a learned potential relaxed, and DFT didn't."]}, "run_times": {"this_property": ["Our DFT code, r²SCAN+SOC single point with band energies (16 atoms, 48 k-points, with a search for the band edges): 8.0 min on 16 vCPUs (AMD EPYC)."]}}